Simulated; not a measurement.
{"fragment": "Ti(NH2)CpCl2", "formula": "TiC5H7NCl2", "abbreviations": {"Cp": "cyclopentadienyl, C5H5"}, "face": "TiN(100)", "about": "Part of a network of reactions for the thermal atomic layer deposition of TiN on itself. The slab was cut from the crystal at rev-vdW-DF2's lattice (a = 4.230 Å), and is 6.4 Å thick, with its lowest 50% of atoms held and N and Ti outermost. In rev-vdW-DF2 it had the lowest surface energy of 6 endings with the film's own formula, of 6 low-index faces that aren't polar, each in its smallest cell. In rev-vdW-DF2's tests of this slab with Cl, CO and an adatom, a finer k-mesh than the energies' moved an energy of adsorption by up to 0.03 eV (1.4%), a wider cell (where the site was the same) by 0.010 eV (0.5%), and more held layers by 0.12 eV (6.2%), where the percentages are of those energies' mean size. Its low work function can bring the program's warning of density in the vacuum, but 7.5 Å more vacuum moved the energies of NH₃, NH₂ and Br by under 0.001 eV (0.1% of their binding). Vibrations are taken on a rigid slab, so by the reduced mass the stretch of a bond to one of its N, other than H's, can be a quarter or more too low.", "method": "Plane-wave PAW DFT. rev-vdW-DF2 made the structures and vibrations, from starts that learned potentials proposed, and r²SCAN+rVV10, optB88-vdW and RPBE are single points on those structures. optB88-vdW is close kin to rev-vdW-DF2, so their agreement shows little, and RPBE has no dispersion, so it binds large fragments too weakly. A star marks what is adsorbed. Each fragment is alone in its cell on a clean face, where a film that grows is crowded and rough. Energies are electronic, with no zero-point energy unless they say so. The slab is Ti48N48, with its lowest 48 atoms held, in a cell of 1.07 nm² by 25 Å, with a dipole correction. Its k-mesh is 2×2 shifted for structures and 3×3 for energies, which are extrapolated from a Gaussian smearing of 0.2 eV. Each energy had a search for lower electronic states. rev-vdW-DF2's also tested for a magnet, and the other methods have spin only where it found one. Free molecules and solids were relaxed in rev-vdW-DF2 too, in cells and meshes of their own, and each method has one cutoff for them and the slab. Atoms count as bonded within 1.22 times the sum of their covalent radii plus 0.1 Å, and hollows of different stacking aren't told apart. Wavenumbers are with the slab held still, so by the reduced mass the stretch of a bond to one of its atoms is too low, by up to about half where that atom is much the lighter.", "search": "The learned potential PET-MAD relaxed 112 starts, which were made by docking it at random sites. It then tried 96 changes to the lowest. Another learned potential relaxed 144 more starts. DFT relaxed 5 of the proposed structures.", "known_errors": ["Against 9 binding energies of H, O and small molecules on Ru, Rh and Ir, derived from measurements, the mean absolute error was 0.33 eV (29% of the mean size) in rev-vdW-DF2, 0.49 (43%) in r²SCAN+rVV10, 0.33 (29%) in optB88-vdW and 0.29 (25%) in RPBE. In rev-vdW-DF2, all of them were too strong. RPBE's error is mostly that of NH₃ and two alkanes, which it binds too weakly or not at all. In rev-vdW-DF2, 7 differences between them of over 0.2 eV (0.61 on average) were 25% off, and 100% had the right sign. So rev-vdW-DF2 missed our pass mark (0.2 eV and 25%, with differences under 50% off and 85% right in sign). Trends between faces are barely tested. No measured case had a halogen, a precursor or a large ligand, or was on Mo or a compound.", "In all 26 whole reactions that were checked against tabulated enthalpies (of metal halides, carbonyls and RuO₄), all four methods put the way from the gaseous precursor to the film too far uphill, by a mean 1.6 to 1.9 eV a molecule (47% to 57% of the mean size). Their spread doesn't show this error, and how it's shared among the steps is unknown.", "A random 75 early fragments were searched again, about three times as hard and from another seed. In rev-vdW-DF2 that found a state over 0.1 eV lower (3% of a mean formation energy) in 6 of them, by at most 0.8 eV. The larger ones among them had had about 50 to 65 starts on PET-MAD, where later ones have 112."], "first_starts_that_became_something_else_on_PET-MAD": {"Ti(NH2)CpCl* + Cl*": 3}, "formation_energy_eV": {"reaction": "Ti(solid) + 5 CH4(g) + 2 HCl(g) + NH3(g) → Ti(NH2)CpCl2* + 9 H2(g)", "rev-vdW-DF2": -0.77, "r²SCAN+rVV10": -0.73, "optB88-vdW": -1.19, "RPBE": 2.25, "range": "3.44 eV, 279% of their mean size (0.46 eV without RPBE)", "signs": "differ, but only by RPBE's"}, "in_rev-vdW-DF2": {"bonded": "Ti to 1 N and 4 Ti; Cl to 1 Ti (×2); N to 1 Ti", "bonds_to_the_slab_Å": {"Ti1–N(s)": [2.1], "Ti1–Ti(s)": [3.03, 3.03, 3.18, 3.21], "Cl12–Ti(s)": [2.45], "Cl13–Ti(s)": [2.51], "N14–Ti(s)": [2.12]}, "own_bonds_Å": {"Ti1–C2": 2.44, "Ti1–C4": 2.42, "C2–C4": 1.42, "Ti1–C6": 2.41, "C4–C6": 1.42, "Ti1–C8": 2.43, "C6–C8": 1.42, "Ti1–C10": 2.44, "C2–C10": 1.41, "C8–C10": 1.42, "Ti1–Cl12": 2.59, "Ti1–Cl13": 2.51, "Ti1–N14": 2.12}, "bader_charge_e": -0.69, "bader_charges_e": {"Ti1": 1.67, "C2": -0.12, "C4": -0.12, "C6": -0.25, "C8": -0.12, "C10": -0.12, "Cl12": -0.68, "Cl13": -0.68, "N14": -1.22}, "work_function_eV": {"clean": 3.17, "with_it": 3.56}, "d_band_centre_of_the_bonded_atoms_when_clean_eV": 0.79, "largest_move_of_a_slab_atom_Å": 0.18, "wavenumbers_cm-1": "65 80 84 95 106 152 183 186 192 201 232 245 273 289 319 320 414 458 555 587 593 713 723 788 809 818 829 842 891 907 1004 1018 1054 1060 1131 1249 1360 1375 1422 1435 1494 3046 3124 3137 3148 3167 3371 3473", "poses_and_their_eV_above_it_on_the_structures_mesh": [["Ti to 1 N and 4 Ti; Cl to 1 Ti (×2); N to 1 Ti", 0.0], ["Ti to 1 N and 4 Ti; Cl to 1 Ti (×2); N to 1 Ti", 0.11], ["Cl to 1 Ti (×2); N to 1 Ti", 0.71]], "structure_Å": "Ti1 0.00 0.00 2.21; C2 1.09 -0.59 4.32; H3 0.63 -1.36 4.94; C4 2.02 -0.80 3.28; H5 2.45 -1.75 2.96; C6 2.32 0.45 2.68; H7 3.13 0.65 1.98; C8 1.57 1.44 3.37; H9 1.57 2.50 3.15; C10 0.80 0.79 4.38; H11 0.09 1.28 5.04; Cl12 -1.00 2.38 2.40; Cl13 -2.45 -0.44 2.51; N14 -0.08 -2.11 2.10; H15 -1.03 -2.45 2.30; H16 0.57 -2.67 2.66; Ti(s) 0.23 -2.07 0.01; Ti(s) -0.62 2.19 -0.01; Ti(s) 1.94 0.48 -0.06; Ti(s) -2.31 -0.37 0.01; N(s) -0.18 0.06 0.13"}, "run_times": ["a search for a fragment's poses with the learned potential PET-MAD (112 atoms): 765 s on 16 vCPUs (AMD EPYC).", "relaxations with a learned potential, and not DFT (112 atoms): 27 s on one shared H100.", "rev-vdW-DF2 relaxation of a slab, 6 runs (96 to 112 atoms): 72 to 989 s each on 16 vCPUs (AMD EPYC, Intel Xeon).", "rev-vdW-DF2 single point on a slab, with a search for lower electronic states, 3 runs (96 to 112 atoms): 53 to 1,007 s each on 16 vCPUs (AMD EPYC, Intel Xeon).", "r²SCAN+rVV10 single point on a slab, with a search for lower electronic states, 2 runs (96 to 112 atoms): 141 to 288 s each on 16 vCPUs (AMD EPYC).", "optB88-vdW single point on a slab, with a search for lower electronic states, 2 runs (96 to 112 atoms): 53 to 65 s each on 16 vCPUs (AMD EPYC).", "RPBE single point on a slab, with a search for lower electronic states, 2 runs (96 to 112 atoms): 58 to 125 s each on 16 vCPUs (AMD EPYC, Intel Xeon).", "rev-vdW-DF2 force constants of an adsorbate by finite differences in the DFT code, 3 runs (112 atoms): 455 to 852 s each on 16 vCPUs (AMD EPYC, Intel Xeon)."]}